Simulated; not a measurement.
{"formula": "Fe4SnP12", "space_group": "Im-3", "property": "band gap", "method": {"name": "HSE06, without phonons or spin–orbit coupling", "program": "dft", "known_error": "In our tests HSE06 closed several narrow gaps, of up to 0.3 eV, and an optical one of 0.75 eV. A zero can also be false where the real crystal has a lower symmetry."}, "notes": ["The run keeps the crystal's symmetry, so it could miss a gap that needs orbitals or charges to order.", "The remaining notes are on the crystal's structure and ground state.", "r²SCAN puts the magnetic metals Cr, Fe and Co too low in energy beside many of their compounds, so one that has been made can seem unstable, most of all where that element is among its competing phases. r²SCAN puts grey tin, the reference for Sn, about 0.1 eV per atom too far below white tin, the metal (against the real difference in Mehl et al., arXiv:2010.07168). So a metal's formation energy can be about 0.1 eV too high for each Sn atom, as our fit to measured intermetallics also finds, with a wide scatter. That changes its energy above the hull only where elemental Sn is a competing phase.", "r²SCAN can give a metal moments that are too large, or that the real one lacks, and can choose the wrong order."], "caution": "The crystal's structure or ground state is in some doubt; see the notes after the results.", "values": {"band_gap_eV": 0.0, "sizes_of_the_largest_moments_within_atomic_spheres_μB": {"Fe": 1.09}}, "structure": {"cell": {"a": 7.826}, "sites": [["Fe", "8c", 0.25, 0.25, 0.25], ["Sn", "2a", 0, 0, 0], ["P", "24g", 0, 0.147, 0.3538]], "relaxed_in": "r²SCAN", "starting_structure": "a calculated one from the Alexandria database"}, "ground_state": {"method": "r²SCAN", "program": "dft", "energy_above_hull_meV_per_atom": 124, "band_gap_eV": 0.0, "band_gap_with_spin_orbit_eV": 0.0, "magnetic_order": "antiferromagnetic"}, "notes_on_the_results": {"notes": ["The valence and conduction bands overlap, by at least 0.49 eV.", "The remaining notes are on the crystal's structure and ground state.", "The ground state's bands, in r²SCAN, touch or overlap only slightly, and that functional can close a real gap."]}, "run_times": {"this_property": ["HSE06 single point, 2 runs (34 atoms, 32 k-points, spin-polarised): 70 to 74 s each on 16 vCPUs (AMD EPYC)."]}}